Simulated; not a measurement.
{"formula": "FeScIn2O6", "space_group": "R3", "property": "magnetic ground state among collinear orders", "method": {"name": "r²SCAN+U (U = 2.5 eV on Fe)", "program": "dft", "known_error": "On oxides and halides with a U in our tests, it told rightly whether a magnet has a net moment or is an antiferromagnet in 158 of 184, missed measured ordered moments by 0.3 μB on average, and gave an order to 10 of 11 that really have none. Its competing phases and elements may have used one too. Put on one zero, their energies agreed within 0.13 meV per atom in nine of ten, but about one magnetic run in fifty ended in another state."}, "notes": ["The moments are spins alone, and a site's is that within a sphere whose radius is about 0.4 of its atom's shortest bond.", "A label such as O1 counts that element's sites, in the structure's order.", "In our tests on oxides, the gap in r²SCAN with a U missed measured ones by 0.5 eV on average, and was about as often too wide as too narrow."], "caution": "Some of these results are doubtful; see the notes after them.", "structure": {"cell": {"a": 5.354, "c": 14.276}, "sites": [["Fe", "3a", 0, 0, 0], ["Sc", "3a", 0, 0, 0.4984], ["In", "3a", 0, 0, 0.2136], ["In", "3a", 0, 0, 0.7123], ["O", "9b", 0.0159, 0.3768, 0.2695], ["O", "9b", 0.0183, 0.7146, 0.1005]], "relaxed_in": "r²SCAN+U (U = 2.5 eV on Fe)", "starting_structure": "a calculated one from the Alexandria database"}, "values": {"magnetic_order": "antiferromagnetic", "kind_of_order_is_decided_in_this_method": true, "net_moment_μB_per_formula_unit": 0.0, "site_moments_μB": {"Fe": [4.0, -4.0], "O1": [0.11, -0.11], "O2": [0.07, -0.07]}, "list_of_orders": [{"order": "the ground state's order (spins opposed in 2/3 of the Fe–Fe pairs at 5.35 Å and 1/3 at 5.67 Å)", "energy_meV_per_magnetic_atom": -2.1}, {"order": "spins opposed in none of the Fe–Fe pairs at 5.35 Å and all at 5.67 Å", "energy_meV_per_magnetic_atom": -1.5}, {"order": "spins opposed in 2/3 of the Fe–Fe pairs at 5.35 Å and 2/3 at 5.67 Å", "energy_meV_per_magnetic_atom": -0.7}, {"order": "parallel spins", "energy_meV_per_magnetic_atom": 0}]}, "ground_state": {"method": "r²SCAN+U", "program": "dft", "energy_above_hull_meV_per_atom": 55}, "notes_on_the_results": {"notes": ["By their coarse meshes of k-points, the list's energies can be several meV off.", "Spins are opposed in 2/3 of the Fe–Fe pairs at 5.35 Å and in 1/3 at 5.67 Å. The spins form alternating (101) layers, 4.4 Å apart.", "This is the lowest state found from five collinear starts. The list's distances and energies, per Fe, are from rougher runs with fewer k-points, on the structure relaxed from parallel spins. With the full k-points, and relaxed only where that promised a gain, this state lies 2.1 meV per Fe below parallel spins. Relaxing this order promised next to no gain, so its structure is the one to which the parallel start relaxed. The list leaves out the state without moments, which lies at +2973."]}}